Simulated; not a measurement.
{"material": "amorphous Zr₉₁Zn₉ oxide", "family": "optical oxide films and glasses", "design": {"base": "Zr", "second": "Zn", "second_percent": 9, "third": null, "third_percent": 0, "fourth": null, "fourth_percent": 0}, "nominal_atomic_percent": {"O": 65.64, "Zn": 3.09, "Zr": 31.27}, "method": "One cell of this glass, which learned potentials quenched from the melt and DFT then relaxed. One cell's values scatter about the glass's. Springs kept the hot anions from pairing. So fast a quench leaves more disorder than a real glass has, and the composition may really crystallise or unmix. VASP then calculated the cells in r²SCAN+rVV10 at one k-point, without spin. A cell counts as relaxed if no force is over 0.15 eV/Å. A learned potential proposes how the ions follow a strain or a field, and directions in which it slides are pinned. That can leave one cell's modulus a fifth too high. The moduli are Voigt's averages, an upper bound. Neighbours are counted within 1.32 times the cation's usual distance to its three nearest anions, and their means are over the cations. The mean bond length averages each kind of bond's median. The formation energy is from the elements' crystals and molecules, whose runs had their own cutoff and k-meshes, with no correction. The electrons' responses are plain r²SCAN's. The spectrum is of independent electrons on a finer mesh, with the empty bands raised by HSE06's shift. Tauc's line is fitted where α is 30,000 to 200,000 per cm, and no gap is given where it ends well below the cells' lowest transitions. The index is at 633 nm, from ε∞ in a finite field, with that spectrum's dispersion.", "check_against_measurements": {"summary": "Against measurements on dense films and bulk glasses of oxides and oxynitrides, this method's mean error, and its root-mean-square error in a change, were: density 1% low and 5% (45 cases); Young's modulus 18% low and 21% (29 cases); index 1% high and 3% (34 cases); dielectric constant κ 3% low and 37% (76 cases); Tauc gap 13% low and 23% (31 cases, and 1 with no value). Over amorphous materials of all sorts, they were 1% high and 2% for 50 bond lengths, and 1% high and 13% for 53 coordination numbers. No formation energy or thermal conductivity was compared.", "properties": {"density": {"bar": "met", "least_change_taken_as_resolved": "12%"}, "Young's modulus": {"bar": "missed, with an error in a change of 21% (23% among films), against a bar of 11% and 64% for predicting no change", "least_change_taken_as_resolved": "26%"}, "refractive index": {"bar": "missed, with an error in a change of 4.1% among films, against a bar of 3.5% and 19% for predicting no change", "least_change_taken_as_resolved": "7%"}, "dielectric constant κ": {"bar": "missed, with an error in a change of 37% (45% among films), against a bar of 15% and 90% for predicting no change", "least_change_taken_as_resolved": "57%"}, "Tauc gap": {"bar": "missed, with an error in a change of 23%, against a bar of 9% and 39% for predicting no change", "least_change_taken_as_resolved": "26%"}, "mean bond length": {"bar": "missed, with an error in a change of 2.7% among films, against a bar of 2% and 22% for predicting no change", "least_change_taken_as_resolved": "4%"}, "mean coordination number": {"bar": "missed, with an error in a change of 13% (15% among films), against a bar of 10% and 69% for predicting no change", "least_change_taken_as_resolved": "17%"}}}, "known_limit": "In the comparison with measurements, five of nine films with much La or Zr had a calculated κ of 1.6 to 1.8 times the measured one, though two of LaLuO₃ had a third too little. So a rise in κ that comes from adding either may not be real.", "atoms_in_the_cell": {"O": 65, "Zn": 3, "Zr": 31}, "density_g_per_cm3": 5.663, "youngs_modulus_gpa": 116.345, "mean_coordination": 6.5, "mean_bond_length_angstrom": 2.137, "formation_energy_ev_per_atom": -3.525, "static_dielectric_constant": 24.99, "refractive_index": 2.213, "tauc_gap_ev": 5.068, "bulk_modulus_gpa": 119.051, "shear_modulus_gpa": 43.506, "electronic_dielectric_constant": 4.728, "hse06_gap_between_levels_at_gamma_ev": 5.0, "failures": [], "structure_from_the_learned_potential": {"cubic_cell_side_angstrom": 10.604, "positions_angstrom": {"O": [[5.982, 0.588, 2.196], [9.087, 4.316, 5.772], [3.623, 5.292, 4.973], [5.334, 2.906, 2.704], [8.09, 0.262, 10.38], [6.347, 4.029, 9.314], [1.2, 4.16, 3.643], [9.03, 5.784, 0.098], [9.094, 7.109, 6.247], [4.662, 2.669, 5.348], [4.099, 2.326, 7.874], [4.197, 10.535, 7.071], [2.044, 7.305, 4.482], [10.465, 1.971, 0.094], [1.027, 7.694, 7.006], [2.099, 2.421, 9.484], [6.418, 5.544, 0.935], [4.33, 5.311, 2.548], [6.632, 6.163, 4.196], [1.835, 0.355, 8.111], [3.389, 0.214, 0.576], [5.166, 8.31, 3.774], [3.704, 7.808, 6.825], [9.323, 8.605, 0.654], [4.554, 7.808, 0.929], [0.956, 0.705, 1.915], [3.067, 9.767, 2.908], [1.127, 6.397, 9.39], [5.097, 0.059, 4.761], [1.114, 8.926, 0.051], [6.747, 2.002, 7.567], [3.298, 9.055, 9.267], [7.383, 0.947, 4.775], [8.28, 9.026, 4.538], [10.517, 1.582, 4.332], [8.298, 5.443, 8.182], [1.568, 2.584, 6.608], [3.903, 4.681, 10.095], [8.625, 2.711, 9.132], [7.381, 3.663, 3.945], [0.717, 4.463, 0.804], [2.413, 10.278, 5.425], [9.705, 6.534, 3.438], [6.03, 8.753, 6.513], [5.82, 10.516, 8.879], [8.13, 10.255, 7.204], [7.139, 8.348, 2.108], [0.054, 9.712, 5.525], [0.16, 8.958, 3.057], [9.61, 2.024, 6.792], [6.194, 4.463, 6.499], [2.569, 1.671, 3.791], [9.843, 7.904, 8.857], [4.976, 2.037, 10.489], [7.3, 2.909, 0.804], [8.645, 0.361, 2.447], [9.453, 3.121, 2.198], [1.84, 6.951, 1.647], [10.263, 10.459, 9.104], [5.327, 6.366, 8.496], [0.691, 5.423, 6.047], [2.978, 2.953, 1.509], [6.928, 8.065, 9.376], [0.118, 4.079, 8.612], [2.884, 4.91, 7.802]], "Zn": [[8.456, 5.261, 4.099], [7.29, 7.523, 5.554], [8.965, 8.172, 2.61]], "Zr": [[1.953, 4.418, 9.722], [9.913, 10.578, 0.915], [0.331, 1.866, 8.587], [7.049, 6.058, 9.664], [7.528, 2.138, 2.683], [5.11, 3.884, 0.849], [3.955, 9.052, 5.209], [3.961, 1.235, 2.297], [1.216, 10.507, 3.81], [5.434, 4.245, 4.428], [3.643, 0.787, 9.184], [5.047, 8.383, 8.349], [8.419, 9.384, 9.023], [2.426, 5.732, 3.193], [4.812, 4.24, 7.996], [6.664, 9.824, 3.477], [6.166, 0.326, 6.605], [9.17, 0.392, 5.542], [2.539, 6.237, 6.379], [9.297, 3.715, 0.249], [10.203, 6.119, 7.747], [3.197, 1.541, 6.006], [2.935, 8.854, 1.05], [10.529, 7.742, 4.949], [1.207, 9.069, 8.582], [7.989, 3.603, 7.296], [5.75, 6.964, 2.313], [0.228, 3.375, 5.403], [6.829, 1.688, 9.664], [0.09, 7.047, 0.405], [1.03, 2.737, 2.098]]}}, "structure_relaxed_by_dft": {"cubic_cell_side_angstrom": 10.602, "positions_angstrom": {"O": [[5.994, 0.576, 2.177], [9.106, 4.338, 5.791], [3.632, 5.27, 4.971], [5.357, 2.884, 2.743], [8.095, 0.283, 10.378], [6.367, 4.016, 9.28], [1.203, 4.161, 3.633], [9.028, 5.788, 0.096], [9.095, 7.099, 6.219], [4.687, 2.649, 5.417], [4.075, 2.318, 7.912], [4.205, 10.518, 7.069], [2.082, 7.312, 4.479], [10.448, 1.98, 0.13], [1.025, 7.694, 6.988], [2.071, 2.424, 9.528], [6.408, 5.531, 0.918], [4.336, 5.295, 2.536], [6.632, 6.15, 4.182], [1.838, 0.379, 8.098], [3.4, 0.222, 0.62], [5.158, 8.293, 3.752], [3.688, 7.829, 6.824], [9.304, 8.62, 0.623], [4.53, 7.797, 0.956], [0.981, 0.708, 1.918], [3.056, 9.749, 2.941], [1.128, 6.408, 9.385], [5.068, 0.067, 4.717], [1.102, 8.941, 0.047], [6.746, 2.009, 7.554], [3.288, 9.069, 9.275], [7.37, 0.932, 4.763], [8.279, 9.018, 4.511], [10.503, 1.584, 4.333], [8.302, 5.456, 8.185], [1.559, 2.586, 6.615], [3.906, 4.642, 10.084], [8.649, 2.715, 9.135], [7.397, 3.634, 3.999], [0.72, 4.45, 0.782], [2.389, 10.265, 5.449], [9.715, 6.536, 3.418], [6.014, 8.758, 6.473], [5.826, 10.516, 8.877], [8.12, 10.247, 7.204], [7.133, 8.34, 2.082], [0.041, 9.706, 5.517], [0.173, 8.953, 3.039], [9.605, 2.028, 6.79], [6.214, 4.481, 6.493], [2.58, 1.663, 3.853], [9.856, 7.917, 8.842], [4.979, 2.031, 10.489], [7.294, 2.917, 0.813], [8.655, 0.355, 2.444], [9.445, 3.146, 2.227], [1.827, 6.94, 1.642], [10.264, 10.469, 9.097], [5.304, 6.359, 8.488], [0.707, 5.44, 6.024], [3.008, 2.947, 1.563], [6.922, 8.059, 9.328], [0.132, 4.092, 8.562], [2.888, 4.901, 7.78]], "Zn": [[8.463, 5.258, 4.098], [7.288, 7.523, 5.546], [8.964, 8.192, 2.596]], "Zr": [[1.953, 4.441, 9.682], [9.928, 10.584, 0.913], [0.314, 1.877, 8.591], [7.024, 6.054, 9.643], [7.536, 2.135, 2.701], [5.099, 3.865, 0.872], [3.932, 9.044, 5.17], [3.975, 1.22, 2.361], [1.209, 10.516, 3.829], [5.442, 4.225, 4.463], [3.625, 0.794, 9.22], [5.037, 8.403, 8.324], [8.414, 9.386, 9.044], [2.435, 5.724, 3.175], [4.812, 4.222, 7.974], [6.654, 9.81, 3.455], [6.157, 0.345, 6.584], [9.158, 0.387, 5.55], [2.554, 6.248, 6.368], [9.272, 3.723, 0.276], [10.201, 6.12, 7.73], [3.18, 1.52, 6.038], [2.916, 8.86, 1.063], [10.539, 7.731, 4.933], [1.208, 9.076, 8.565], [7.994, 3.608, 7.304], [5.755, 6.941, 2.312], [0.236, 3.385, 5.397], [6.825, 1.689, 9.658], [0.081, 7.051, 0.398], [1.029, 2.744, 2.074]]}}, "run_times": ["melt and quench on the learned potential PET-MAD-S 1.6 (with VASP's single points, to correct its pressure), 6 runs (99 atoms): 5,848 to 8,076 s each on 4 vCPUs (AMD EPYC).", "r²SCAN+rVV10 relaxation in VASP, 6 runs (99 atoms): 771 to 1,476 s each on 16 vCPUs (AMD EPYC, Intel Xeon).", "r²SCAN response to a field in VASP, 4 runs (99 atoms): 1,077 to 1,528 s each on 16 vCPUs (AMD EPYC, Intel Xeon).", "r²SCAN+rVV10 force constants in VASP, 4 runs (99 atoms): 791 to 1,233 s each on 16 vCPUs (AMD EPYC, Intel Xeon).", "r²SCAN+rVV10 elastic constants in VASP, 6 runs (99 atoms): 1,089 to 2,012 s each on 16 vCPUs (AMD EPYC, Intel Xeon).", "HSE06 levels in VASP, 4 runs (99 atoms): 170 to 294 s each on 16 vCPUs (AMD EPYC, Intel Xeon).", "r²SCAN optical spectrum in VASP, 4 runs (99 atoms): 529 to 1,361 s each on 16 vCPUs (AMD EPYC, Intel Xeon)."]}